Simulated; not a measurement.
{"formula": "SrY2Si3O10", "space_group": "P2_1/m", "property": "Bader charges", "method": {"name": "r²SCAN, with Bader's analysis of the density", "program": "our DFT code", "known_error": "In our tests on over 100 crystals, our DFT code's and VASP's mean charges of an element differed by 0.01 e in the median, and by about 0.3 e at most, in perchlorates, where our DFT code's match a calculation with all the electrons."}, "notes": ["Sites are numbered by element in the order of the structure's list, and are given only where an element's atoms differ by 0.05 e or more.", "A Bader charge is not an oxidation state: in a salt it's usually smaller, and in an alloy it also counts how the atoms share the space.", "Our own script averages the atoms' charges, and gives any maximum of the density on a bond between two like atoms of a non-metal or metalloid to those atoms.", "The remaining notes are on the crystal's structure and ground state.", "The gap in r²SCAN is typically 20 to 30% too narrow, by our tests."], "caution": "The crystal's structure or ground state is in some doubt; see the notes after the results.", "structure": {"cell": {"a": 5.432, "b": 11.851, "c": 6.819, "beta": 105.75}, "sites": [["Sr", "2e", 0.2293, 0.25, 0.5149], ["Y", "4f", 0.171, 0.5967, 0.184], ["Si", "2e", 0.4092, 0.25, 0.0275], ["Si", "4f", 0.3005, 0.5596, 0.7028], ["O", "2e", 0.1203, 0.25, 0.878], ["O", "2e", 0.6171, 0.25, 0.8968], ["O", "4f", 0.1156, 0.5465, 0.8548], ["O", "4f", 0.1476, 0.6243, 0.4987], ["O", "4f", 0.4213, 0.0605, 0.6696], ["O", "4f", 0.4465, 0.1396, 0.1791]], "relaxed_in": "r²SCAN", "starting_structure": "a guess, made by putting other elements into a known structure and scaling its cell"}, "values": {"mean_charges_e": {"Sr": 1.69, "Y": 2.3, "Si": 3.32, "O": -1.63}, "charges_of_unlike_sites_e": {"O1": -1.61, "O2": -1.61, "O3": -1.6, "O4": -1.61, "O5": -1.6, "O6": -1.71}, "mean_basin_volumes_Å3": {"Sr": 18.5, "Y": 12.6, "Si": 2.8, "O": 15.9}}, "ground_state": {"method": "r²SCAN", "program": "our DFT code", "energy_above_hull_meV_per_atom": 9, "magnetic_order": "none"}, "notes_on_the_results": {"notes": ["The remaining notes are on the crystal's structure and ground state.", "The crystal lies 9 meV per atom above another structure of this formula, a measured one (COD 9016530) in space group P-1."]}, "run_times": {"this_property": ["Our DFT code, r²SCAN single point with Bader charges (32 atoms, 100 k-points): 22 s on 16 vCPUs (AMD EPYC)."]}}